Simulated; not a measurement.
{"fragment": "SiH3SiH2", "formula": "Si2H5", "covered_by": "acac*, 5 in the cell, or 3.1 a nm²", "abbreviations": {"acac": "acetylacetonate, C5H7O2"}, "face": "Ir(111)", "about": "Part of a network of reactions for the thermal atomic layer deposition of Ir on itself. The slab was cut from the crystal at rev-vdW-DF2's lattice (a = 3.859 Å), and is 11.1 Å thick, with its lowest 67% of atoms held. In rev-vdW-DF2's tests of this slab with Cl, CO and an adatom, a finer k-mesh than the energies' moved an energy of adsorption by up to 0.02 eV (1.0%), a wider cell (where the site was the same) by 0.05 eV (2.3%), and more held layers by 0.06 eV (2.9%), where the percentages are of those energies' mean size.", "method": "Plane-wave PAW DFT in our DFT code. rev-vdW-DF2 made the structures and vibrations, from starts that learned potentials proposed, and r²SCAN+rVV10, optB88-vdW and RPBE are single points on those structures. optB88-vdW is close kin to rev-vdW-DF2, so their agreement shows little. RPBE has no dispersion, so it binds large fragments too weakly, to the slab and to each other. A star marks what is adsorbed. Energies are electronic, with no zero-point energy unless they say so. PET-MAD ran with D3 dispersion. The slab is Ir150, with its lowest 100 atoms held, in a cell of 1.61 nm² by 30 Å, with a dipole correction. Its k-mesh is 2×2 shifted for structures and 3×3 shifted for energies, which are extrapolated from a Gaussian smearing of 0.2 eV. Each energy had a search for lower electronic states. rev-vdW-DF2's also tested for a magnet, and the other methods have spin only where it found one. In a bond or a structure the slab's atoms are marked (s) and the layer's (l), and z is from the slab's highest atom under the layer alone. Atoms count as bonded within 1.22 times the sum of their covalent radii plus 0.1 Å, and hollows of different stacking aren't told apart. Wavenumbers are with the slab held still, so by the reduced mass the stretch of a bond to one of its atoms is too low, by up to about half where that atom is much the lighter. The layer is held still too, so the stretch of a heavy atom's bond to one of its light atoms can be several times too low. The layer's copies are spectators, and whatever the equation names is added to them. Every structure has that same count, which stay whole on the slab but are arranged anew, and its energy is taken against the layer alone, as its own search arranged it, which needn't be the lowest way. What is added can squeeze the spectators into the rest of a small cell, which can cost more than on a wide face at this coverage. Only a metal atom that is added, bare or in a complex, may bond to spectators, and not if one of its ligands is their like. Any other bond to one counts as another species, and so as another step. Whether such a layer would form, or last at a process's temperature, isn't tested here.", "the_layer_alone_in_rev-vdW-DF2": {"copies_by_their_bonds": {"C to 1 Ir; O to 1 Ir (×2)": 3, "C to 1 Ir (×2); O to 1 Ir (×2)": 2}}, "known_errors": ["Against 9 binding energies of H, O and small molecules on Ru, Rh and Ir, derived from measurements, the mean absolute error was 0.33 eV (29% of the mean size) in rev-vdW-DF2, 0.49 (43%) in r²SCAN+rVV10, 0.33 (29%) in optB88-vdW and 0.29 (25%) in RPBE. In rev-vdW-DF2, all of them were too strong. RPBE's error is mostly that of NH₃ and two alkanes, which it binds too weakly or not at all. In rev-vdW-DF2, 7 differences between them of over 0.2 eV (0.61 on average) were 25% off, and 100% had the right sign. So rev-vdW-DF2 missed our pass mark (0.2 eV and 25%, with differences under 50% off and 85% right in sign). Trends between faces are barely tested. No measured case had a halogen, a precursor or a large ligand, or was on Mo or a compound.", "That check is of clean faces. Among spectators only two values were checked, water's binding among O on Ru and CO's barrier to burning among O on Rh (with 0.44 of a layer, against the measured 0.5), and the mean absolute error was 0.18 eV (20% of the mean size) in rev-vdW-DF2, 0.33 (37%) in r²SCAN+rVV10, 0.18 (21%) in optB88-vdW and 0.27 (30%) in RPBE. These are too few for a pass.", "A lower arrangement may exist. A fragment that is no step's reactant has seldom had such a start.", "Of 161 random states and tops on covered faces, a search twice as long from another seed found one lower by over 0.1 eV for 29 (18%), by 1.12 eV at most, and only a higher one for 25. It found one for 1 of the 2 that had none.", "In 14 random cases with no spin in the narrower cells, VASP's r²SCAN+rVV10 gave the saddles' heights over their two ends within 0.008 eV of this program's on average (1.0% of their mean size), and 0.04 eV at worst."], "search": "The learned potential PET-MAD relaxed 56 starts, and then 32 changes to the lowest. Some were set aside, as it broke up (25 starts); it bonded to a spectator (11 starts); two spectators came within bonding distance (4 starts); a spectator broke up (3 starts). Another learned potential relaxed the lowest again. DFT relaxed 4 of the proposed structures.", "reaction": "2 SiH4(g) → SiH3SiH2* + 1.5 H2(g)", "its_energy_eV": {"covered": {"rev-vdW-DF2": -1.31, "r²SCAN+rVV10": -1.69, "optB88-vdW": -1.12, "RPBE": 0.5, "range": "2.19 eV, 190% of their mean size (0.57 eV without RPBE)", "signs": "differ, but only by RPBE's"}}, "in_rev-vdW-DF2": {"bonded": "Si to 2 Ir; H to 1 Ir", "bonds_to_the_slab_Å": {"Si1–Ir(s)": [2.31, 2.43], "H2–Ir(s)": [1.65]}, "own_bonds_Å": {"Si1–H2": 1.87, "Si1–H3": 1.51, "Si1–Si4": 2.37, "Si4–H5": 1.48, "Si4–H6": 1.51, "Si4–H7": 1.5}, "bader_charge_e": 0.61, "bader_charges_e": {"Si1": 1.53, "H2": -0.21, "H3": -0.64, "Si4": 1.87, "H5": -0.63, "H6": -0.66, "H7": -0.66}, "work_function_eV": {"the_layer_alone": 3.24, "with_it": 3.37}, "wavenumbers_cm-1": "74 95 119 232 266 297 437 442 495 505 659 699 736 830 914 925 1866 2024 2083 2106 2214", "to_the_nearest_spectators_Å": ["H5–H(l) 2.08", "H2–C(l) 2.22", "H5–O(l) 2.66"], "structure_Å": "Si1 0.00 0.00 1.84; H2 -1.23 -1.38 1.58; H3 1.04 -0.79 2.60; Si4 -1.36 0.89 3.56; H5 -2.46 1.78 3.13; H6 -0.46 1.68 4.48; H7 -1.94 -0.19 4.42; Ir(s) -0.94 -1.25 -0.03; Ir(s) 0.50 1.14 -0.11; H(l) -4.49 1.42 2.82; C(l) -0.73 -3.27 2.61; O(l) -3.80 3.80 2.02"}, "notes": ["On the clean face it relaxed to 2 SiH* + 3 H*.", "Some of the clean face's values are from a cell of another width."], "run_times": ["a search for a fragment's layers with the learned potential PET-MAD (276 atoms): 7,503 s on 16 vCPUs (AMD EPYC).", "anneals by molecular dynamics, and relaxations with a learned potential, and not DFT (220 atoms): 168 s on one shared H100.", "relaxations with a learned potential, and not DFT, 2 runs (220 to 227 atoms): 3 to 5 s each on one shared H100.", "rev-vdW-DF2 relaxation of a slab in our DFT code, 9 runs (220 to 227 atoms): 433 to 1,967 s each on 16 vCPUs (AMD EPYC, Intel Xeon).", "a run of our DFT code that needed more memory (220 atoms): 724 s on 32 vCPUs (AMD EPYC).", "rev-vdW-DF2 single point on a slab in our DFT code, with a search for lower electronic states (220 atoms): 925 s on 60 vCPUs (Intel Xeon).", "a search for a fragment's poses with the learned potential PET-MAD (157 atoms): 295 s on 16 vCPUs (Intel Xeon).", "a search for a fragment's poses among spectators with the learned potential PET-MAD (227 atoms): 1,039 s on 16 vCPUs (Intel Xeon).", "rev-vdW-DF2 single point on a slab in our DFT code, with a search for lower electronic states, 2 runs (220 to 227 atoms): 942 to 3,268 s each on 32 vCPUs (AMD EPYC, Intel Xeon).", "r²SCAN+rVV10 single point on a slab in our DFT code, with a search for lower electronic states, 2 runs (220 to 227 atoms): 484 to 532 s each on 32 vCPUs (AMD EPYC).", "optB88-vdW single point on a slab in our DFT code, with a search for lower electronic states, 2 runs (220 to 227 atoms): 183 to 193 s each on 32 vCPUs (AMD EPYC, Intel Xeon).", "RPBE single point on a slab in our DFT code, with a search for lower electronic states, 2 runs (220 to 227 atoms): 128 to 189 s each on 32 vCPUs (AMD EPYC).", "rev-vdW-DF2 single point on a slab in our DFT code, with a search for lower electronic states (220 atoms): 176 s on 16 vCPUs (AMD EPYC).", "rev-vdW-DF2 force constants of an adsorbate by finite differences in our DFT code, 2 runs (227 atoms): 1,670 to 4,582 s each on 16 vCPUs (Intel Xeon)."]}